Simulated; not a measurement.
{"formula": "Sr2BiRuO6", "space_group": "C2/m", "property": "effective masses", "method": {"name": "r²SCAN without spin–orbit coupling or phonons, as the bare bands' conductivity masses, averaged over each edge's carriers at 300 K", "program": "The DFT code and BoltzTraP2 26.3.1", "known_error": "We have no test on magnets, whose masses depend strongly on the functional."}, "notes": ["A carrier's mass is the harmonic mean over directions.", "The distance to the next band is the least at one k-point, among the states within 0.1 eV of the edge.", "Spin–orbit coupling on its heavy atoms can change the masses markedly.", "The moments are held in their order, which a real crystal may have lost at 300 K. Another order, even of nearly the same energy, can halve or double a heavy mass.", "The remaining notes are on the crystal's structure and ground state.", "With spin–orbit coupling a gap in r²SCAN is usually too narrow, so it needn't be nearer the real one than the gap without.", "The magnetic orders were compared without spin–orbit coupling, which is strong on Ru, and can change which is lowest.", "r²SCAN can choose the wrong magnetic order, or give one to a crystal that really has none."], "caution": "Some of these results are doubtful; see the notes after them.", "values": {"electron_mass_mₑ": 0.73, "electron_masses_by_direction_mₑ": {"at 16° from the normal to the bc plane": 0.55, "along b": 0.87, "at 16° from c": 0.88}, "electron_density_of_states_mass_mₑ": 0.68, "effective_density_of_conduction_states_at_300_K_per_cm3": 1.4e+19, "distance_to_the_next_conduction_band_of_its_spin_eV": 0.13, "hole_mass_mₑ": 0.54, "hole_masses_by_direction_mₑ": {"at 11° from c": 0.31, "along b": 0.78, "at 11° from the normal to the bc plane": 0.97}, "hole_density_of_states_mass_mₑ": 0.65, "effective_density_of_valence_states_at_300_K_per_cm3": 1.3e+19, "distance_to_the_next_valence_band_of_its_spin_eV": 0.01}, "structure": {"cell": {"a": 10.013, "b": 5.824, "c": 5.936, "beta": 124.28}, "sites": [["Sr", "4i", 0.2449, 0, 0.7297], ["Bi", "2a", 0, 0, 0], ["Ru", "2d", 0, 0.5, 0.5], ["O", "4i", 0.274, 0, 0.179], ["O", "8j", 0.055, 0.2646, 0.3289]], "relaxed_in": "r²SCAN", "starting_structure": "a calculated one, made by putting other elements into a structure from the Materials Project or the Crystallography Open Database and relaxing it with the learned potential PET-OMat"}, "ground_state": {"method": "r²SCAN", "program": "dft", "energy_above_hull_meV_per_atom": 35, "magnetic_order": "antiferromagnetic"}, "notes_on_the_results": {"notes": ["The gap of these bands, 0.69 eV, is well under HSE06's, 1.28, so their edges may be other states than the real ones, or have other shapes.", "The magnetic cell is twice as large as the crystal's primitive cell. That folds the bands, so the next band can be the same one, brought from another wavevector.", "The remaining notes are on the crystal's structure and ground state.", "Without a U, the gap in r²SCAN of a compound with moments on an open d shell can be several times too narrow."]}, "run_times": {"this_property": ["r²SCAN single point with band energies, 6 runs (20 atoms, 150 k-points, spin-polarised): from 45 s (bands at 63 k-points) to 1.8 min (bands at 320 k-points) on 16 vCPUs (Intel Xeon), summing to 7.5 min.", "BoltzTraP2, band interpolation and Boltzmann transport (20 atoms, 10 bands, 725 irreducible k-points): 35 s on 4 vCPUs (AMD EPYC).", "Together these used 2.0 vCPU-hours."]}}